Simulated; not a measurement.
{"formula": "ZnScF5", "space_group": "C2/c", "property": "relaxed structure and formation energy", "method": {"name": "r²SCAN", "program": "dft", "known_error": "On oxides and halides in our tests, it missed measured formation enthalpies by 0.07 eV per atom and volumes by 1% on average. Its competing phases and elements may have used any of our builds. Put on one zero, their energies agreed within 0.13 meV per atom in nine of ten, but about one magnetic run in fifty ended in another state."}, "notes": ["The hull is built from a list of measured and predicted phases of these elements, in the same method. Most of those were relaxed by a learned potential and then loosely by DFT, which in a few left the potential's cell as it was.", "In our tests the cohesive energies of 22 transition metals missed by 0.4 eV per atom on average, and a compound carries its elements' errors in proportion.", "A label such as F1 counts that element's sites, in the structure's order.", "Our list of phases has no other structure of this formula, so none was compared.", "The gap of a halide in r²SCAN is typically 25 to 35% too narrow, by our tests."], "caution": "Some of these results are doubtful; see the notes after them.", "structure": {"cell": {"a": 8.631, "b": 6.318, "c": 7.727, "beta": 117.02}, "sites": [["Zn", "4e", 0, 0.5181, 0.25], ["Sc", "4a", 0, 0, 0], ["F", "4e", 0, 0.8875, 0.25], ["F", "8f", 0.0319, 0.3033, 0.4527], ["F", "8f", 0.2448, 0.445, 0.8562]], "relaxed_in": "r²SCAN", "before_relaxation": {"source": "a calculated one from the Alexandria database", "space_group": "C2/c", "cell": {"a": 8.611, "b": 7.018, "c": 7.996, "beta": 118.07}, "sites": [["Zn", "4e", 0, 0.4478, 0.25], ["Sc", "4a", 0, 0, 0], ["F", "4e", 0, 0.9428, 0.25], ["F", "8f", 0.027, 0.2822, 0.4616], ["F", "8f", 0.2354, 0.4576, 0.8585]]}}, "values": {"formation_energy_eV_per_atom": -3.48, "energy_above_hull_meV_per_atom": 63, "cohesive_energy_eV_per_atom": 4.89, "band_gap_eV": 6.19, "gap_is_direct": true, "least_direct_gap_eV": 6.19, "density_g_per_cm3": 3.63, "volume_Å3_per_atom": 13.41, "magnetic_order": "none", "dimensions_of_bonding": 3, "is_polar": false, "nearest_neighbours_Å": {"Zn–F": 1.9, "Sc–F": 1.99}, "neighbours": {"Zn": "7 F (4 at 1.90 to 1.99, 1 at 2.33 and 2 at 2.68 Å) [distorted ZnF₇ pentagonal bipyramid]", "Sc": "6 F (2 at 1.99, 2 at 2.00 and 2 at 2.06 Å) [ScF₆ octahedron, angles 84 to 96°]", "F1": "2 Sc at 2.06 Å (140° apart) and 1 Zn at 2.33 Å", "F2": "1 Sc at 1.99 Å and 2 Zn at 1.99 and 2.68 Å", "F3": "1 Zn at 1.90 Å and 1 Sc at 2.00 Å (Zn–F–Sc 161°)"}, "shortest_distances_of_other_pairs_Å": {"Zn–Sc": 3.61, "Sc–Sc": 3.86, "Zn–Zn": 3.87}, "lowest_mixture_of_other_formulas": [{"formula": "ScF3", "space_group": "Pm-3m", "share_of_atoms": 0.571, "formation_energy_eV_per_atom": -4.256, "structure_is_from": "the Materials Project"}, {"formula": "ZnF2", "space_group": "P4_2/mnm", "share_of_atoms": 0.429, "formation_energy_eV_per_atom": -2.591, "structure_is_from": "the Materials Project"}], "energy_above_that_mixture_meV_per_atom": 63}, "notes_on_the_results": {"notes": ["DFT reaches this structure both by itself and after a learned potential has taken the relaxation's first steps. No distortion of lower symmetry was looked for, except any that an order of spins or orbitals brings, so the crystal may be unstable against one.", "The crystal's relaxation moved far from the starting structure.", "Through its 7 F, Zn shares edges with 2 Zn and 2 Sc, and corners with 4 Sc. Through its 6 F, Sc shares edges with 2 Zn, and corners with 4 Zn and 2 Sc (Sc–F–Sc 140°).", "The formation energy is relative to hcp Zn, hcp Sc (ferromagnetic in r²SCAN, unlike the real metal; the moments lower that metal by about 40 meV per Sc atom) and F₂ molecules.", "No moments survive from a start with parallel spins.", "The band gap is direct, at Γ."]}, "run_times": {"relaxation_and_ground_state": ["The learned potential PET-MAD, first guess at the structure, which DFT may not use (14 atoms): 17 s on 4 vCPUs (AMD EPYC).", "r²SCAN single point, 2 runs (14 atoms, spin-polarised): 12 s (60 k-points) and 12 s (48 k-points) on 4 vCPUs (AMD EPYC).", "r²SCAN single point (14 atoms, 245 k-points): 7 s on 16 vCPUs (AMD EPYC).", "r²SCAN relaxation (14 atoms, 60 k-points, 5 steps): 7 s on 16 vCPUs (AMD EPYC).", "r²SCAN relaxation, 2 runs (14 atoms): 11 s (45 k-points, 2 steps) and 19 s (32 k-points, 9 steps) on 4 vCPUs (AMD EPYC).", "r²SCAN single point with band energies (14 atoms, 60 k-points, bands at 120 k-points): 7 s on 16 vCPUs (AMD EPYC).", "r²SCAN single point with band energies (14 atoms, 60 k-points, bands at 5 k-points): 9 s on 4 vCPUs (AMD EPYC).", "Together these used 11 vCPU-minutes."]}}